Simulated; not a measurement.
{"molecule": "Pb(OH)", "what": "The cross section and rate for the ionisation of hydroxolead by electrons, with its polarisability, in the gas", "formula": "HOPb", "ligands": {"OH": "hydroxo"}, "about": "Each species is calculated as one molecule in vacuum, in its lowest form found. Molecules are chosen to fill series, and some have never been made.", "series": ["The ions of M(OH), in the gas", "The ions of PbX, in the gas", "The ions of Pb(OH)ₙ, in the gas"], "method": {"structure": "The lowest form found of the neutral, a doublet, from starts that the learned potential OrbMol-v2 proposed. It was relaxed in ωB97X-D3(BJ), in PySCF.", "cross_section": "The binary-encounter-Bethe (BEB) model of Kim and Rudd (Phys. Rev. A 50, 3954), a formula with no fitted constant, on the binding and kinetic energies of Hartree–Fock orbitals from PySCF 2.15.1. Those are in def2-TZVP. The level with the largest share (94%) of the orbital that ωB97X-D3(BJ)'s ion lacks is moved to ωB97M-V's vertical ionisation energy, as is any that lies above that, and the others keep Hartree–Fock's energies, which are often too deep. The rates depend strongly on those levels, so they're rougher than the peak. It's the total over all the ions that a collision gives, but leaves out excitation followed by autoionisation. Orbitals of like energies are listed together. Atoms beyond Ne have that basis uncontracted, and SBKJC core potentials, after Huo and Kim (Chem. Phys. Lett. 319, 576). Ionisation from those cores is left out. Pb's 5d shell would add 13% to PbF2's peak.", "on_G₀W₀'s_levels": "The same sum, on ωB97X-D3(BJ)'s orbitals in that basis, with their binding energies from PySCF's G₀W₀ (density-fitted, by analytic continuation), and with no level moved. Each estimates a band of the photoelectron spectrum, without spin–orbit coupling, though beyond about 20 eV a real band often breaks up into satellites. Levels that DFT puts deeper than 40 eV only keep DFT's energies, and are marked so. A level's make-up is Löwdin's, in the free atoms' orbitals. Each spin has levels of its own, which only roughly stand for the ion's multiplets.", "dipole_and_polarisability": "ωB97M-V without its VV10 term, in PySCF, with all electrons in x2c-TZVPPall and diffuse functions. The polarisability is the electronic part alone, from the dipole in small static fields."}, "checks_against_measurements": ["On 13 measured peak cross sections of main-group molecules (etchants, CO2 and halides of Si, Ga, Ge and Sn), BEB on Hartree–Fock's levels is off by a mean of 1.54 Å² (20.6%), and it misses the limits that were set beforehand (20% in values, 50% in their differences, and 85% of those with the right sign). Its mean signed error is -9.8%, and its largest is 3.71 Å². Its differences between related molecules are 38% off, and 10 of the 11 that are clearly not zero have the right sign. On those 13, BEB on G₀W₀'s levels is off by 22.7%, and misses the limits too. On 7 more (alcohols, oxides of nitrogen and C2H2), which are too few to judge, the two are off by 12.5% and 20.6%, or 16.1% and 19.5% with a rough value for SiMe4.", "The rates, and the cross sections away from the peak, aren't checked.", "On 240 measured photoelectron bands up to 20 eV, of 50 small closed-shell molecules with no metal (matched in order), G₀W₀ is off by a mean of 0.24 eV (1.6%) and at most 1.0 eV, which passes the limit of 3% that was set beforehand. On 58 measured first bands of closed shells, many with heavy atoms, G₀W₀ is off by a mean of 0.15 eV (1.3%) and at most 0.5 eV, which passes the limit of 3% that was set beforehand. Radicals' aren't checked.", "On 16 measured polarisabilities (of hydrides, halides, three metallocenes and OsO4), ωB97M-V is off by a mean of 0.31 Å³ (3.6%), which passes the limit of 6% that was set beforehand, as do its trends. It had no case like this one, so this counts as unchecked."], "vertical_ionisation_energy_eV": {"ωB97M-V": 7.1, "PBE0-D3(BJ)": 7.11, "r²SCAN-D4": 7.15, "B2GP-PLYP-D3(BJ)": 7.04, "CCSD(T)": 7.06}, "Hartree–Fock_orbitals_[binding_eV,kinetic_eV,electrons]": [[6.8, 9.6, 1, "moved to the ionisation energy"], [11.0, 37.3, 1], [11.6, 42.9, 1], [12.2, 55.6, 2], [14.6, 39.8, 1], [15.4, 42.6, 1], [17.3, 36.4, 1], [18.0, 27.7, 1], [34.1, 71.8, 2], [558.0, 794.5, 2]], "BEB_cross_section_Å²": {"8 eV": 0.258, "10 eV": 0.801, "12 eV": 1.29, "15 eV": 2.17, "20 eV": 3.49, "30 eV": 5.07, "50 eV": 6.05, "70 eV": 6.1, "100 eV": 5.74, "200 eV": 4.39, "500 eV": 2.52, "1000 eV": 1.52}, "its_peak": {"eV": 61, "Å²": 6.13}, "BEB_rate_coefficient_for_Maxwellian_electrons_m³_per_s": {"kT = 2 eV": {"value": 8.3e-16, "with_the_methods'_highest_and_lowest_ionisation_energies": [8e-16, 8.6e-16]}, "kT = 3 eV": {"value": 3.9e-15, "with_the_methods'_highest_and_lowest_ionisation_energies": [3.8e-15, 4e-15]}, "kT = 5 eV": {"value": 1.6e-14, "with_the_methods'_highest_and_lowest_ionisation_energies": [1.6e-14, 1.6e-14]}, "kT = 10 eV": {"value": 5.8e-14, "with_the_methods'_highest_and_lowest_ionisation_energies": [5.8e-14, 5.9e-14]}}, "on_G₀W₀'s_levels": {"G₀W₀_levels_[binding_eV,kinetic_eV,electrons,make-up]": [[6.7, 10.5, 1, "94% Pb 6p"], [10.4, 46.3, 1, "70% O 2p"], [10.7, 48.0, 1, "73% O 2p"], [10.7, 55.3, 2, "92% O 2p"], [13.7, 42.6, 1, "49% O 2p, 27% Pb 6s"], [14.2, 45.9, 1, "54% O 2p"], [16.3, 27.9, 1, "51% Pb 6s, 41% O 2p"], [16.7, 22.6, 1, "63% Pb 6s, 32% O 2p"], [29.1, 72.2, 2, "74% O 2s"], [521.8, 793.9, 2, "100% O 1s", "DFT's"]], "BEB_cross_section_Å²": {"8 eV": 0.411, "10 eV": 0.991, "12 eV": 1.66, "15 eV": 2.68, "20 eV": 4.15, "30 eV": 5.83, "50 eV": 6.85, "70 eV": 6.85, "100 eV": 6.42, "200 eV": 4.88, "500 eV": 2.79, "1000 eV": 1.67}, "its_peak": {"eV": 59, "Å²": 6.91}, "BEB_rate_coefficient_for_Maxwellian_electrons_m³_per_s": {"kT = 2 eV": 1.1e-15, "kT = 3 eV": 4.9e-15, "kT = 5 eV": 1.9e-14, "kT = 10 eV": 6.8e-14}, "agreement": "Its first level, at 6.71 eV, is within 1% of ωB97M-V's vertical ionisation energy without its spin–orbit shift. Its peak is 13% above that on Hartree–Fock's levels, and its rate at kT = 3 eV is 27% above theirs."}, "in_ωB97M-V": {"dipole_moment_D": 2.31, "mean_polarisability_Å³": 8.42}, "atoms_in_ωB97X-D3(BJ)_Å": "Pb 0.000 0.000 0.000; O -0.980 -0.059 1.841; H -1.207 -0.946 2.136", "run_times": ["ωB97X-D3(BJ) relaxations of a neutral species, with its vibrations, and its single points in four functionals and with spin–orbit coupling, and its ions at that structure, its Hartree–Fock orbitals and its dipole in small fields, in PySCF (3 atoms): 185 s on 4 vCPUs (AMD EPYC).", "ωB97X-D3(BJ) single points of a neutral and its cation, with the neutral's Hartree–Fock orbitals and G0W0 levels, in PySCF (3 atoms): 17 s on 4 vCPUs (AMD EPYC)."]}